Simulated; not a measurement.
{"formula": "GaSb", "space_group": "F-43m", "property": "a dopant's or impurity's charge states, levels and formation energy", "of": {"defect": "Nb on Ga's site"}, "series": ["Guests on Ga's site in GaSb (F-43m)", "Nb on Ga's site in different crystals"], "results": {"r²SCAN+rVV10": {"method": {"name": "r²SCAN+rVV10 supercell at one k-point, searched from several starting structures in PBEsol, corrected for its size, and set against HSE06's band edges, with the energies of the states that are stable or nearly so from a larger supercell of 128 atoms at four k-points", "program": "VASP 6.6.1 for the supercells and the alignment of the band edges, and our DFT code for the host's permittivities, gap in HSE06 and competing phases, with our own scripts for the search, the relaxations and the size correction", "known_error": "As it's run here, against 33 measured levels of 4d and 5d metals on a site (21 in Si or Ge), this method was 0.18 eV off on average, or 14% of the gap (35% at worst), and mostly too high, where guessing mid-gap is 26% off. Any that it didn't find in the gap (5) count as at its edge. That passed our mark. The tests of the method as it's run here weren't blind: the calculation, and our rules for which values count, were refined after results on those cases had been seen, though nothing was fitted to them. Formation energies were checked only for 8 interstitial 3d metals in Si, and were 0.43 eV (16%) from measured ones on average, and mostly too low.", "formation_energies": "They are VASP's, all lowered by 0.01 eV, which is our DFT code's difference from it on single points at a charge of 0, each with its own elements. That is because VASP's PAW files here are lighter."}, "values": {"host_band_gap_in_HSE06_eV": 0.88, "stable_charges": [0], "transition_levels": [], "formation_energy_with_fermi_level_at_valence_band_top_eV": {"+2": 3.07, "0": 2.56, "-1": 3.58, "-2": 4.72}, "formation_energy_with_fermi_level_in_mid_gap_eV": 2.56, "growth_for_these_energies": {"favours_the_defect": "most", "chemical_potentials_from_elements_at_0_K_eV": {"Nb": -0.71, "Ga": -0.26}, "in_equilibrium_with": ["solid NbSb₂ from the Materials Project", "solid Nb₅Ga₁₃ from the Materials Project"]}, "unpaired_electrons": {"0": 2}}, "bader_charges": {"method": "Bader's partition of r²SCAN+rVV10's density in our DFT code, on VASP's structures and spins, in units of e. They are usually much smaller than formal charges.", "by_the_cell's_charge": {"0": {"guest": 0.96, "atom_that_it_replaces": 0.37, "nearest_neighbours": [{"element": "Sb", "count": 4, "mean_charge": -0.53, "in_the_perfect_crystal": -0.37}]}}}, "second_code": {"method": "Our DFT code repeated the stable states in r²SCAN+rVV10 as single points on VASP's structures and spins, with its own PAW files and its own energies of the elements. It then searched each for a lower electronic state, with the spin free and the atoms held. The structures, the band edges, any change in a larger supercell and any hydrogen-like estimate are taken from the first calculation, so those aren't checked.", "formation_energy_from_the_elements_in_mid_gap": {"VASP_eV": 2.12, "dft_eV": 2.1, "difference_as_percent": -0.6}, "search_by_charge": {"0": "It found no state more than 0.05 eV lower."}}}, "HSE06": {"method": {"name": "HSE06 supercell at one k-point, with the atoms relaxed from where r²SCAN+rVV10 left them after a search in PBEsol, and corrected for its size, with r²SCAN+rVV10's changes of energy in a larger supercell of 128 atoms at four k-points", "program": "Our DFT code, after the semilocal runs in VASP 6.6.1, with our own scripts for the search, the relaxations and the size correction", "known_error": "As it's run here, against 33 measured levels of 4d and 5d metals on a site (21 in Si or Ge), this method was 0.12 eV off on average, or 10% of the gap (32% at worst), and mostly too high, where guessing mid-gap is 26% off. Any that it didn't find in the gap (6) count as at its edge. That passed our mark. The tests of the method as it's run here weren't blind: the calculation, and our rules for which values count, were refined after results on those cases had been seen, though nothing was fitted to them."}, "values": {"host_band_gap_eV": 0.88, "stable_charges": [0], "transition_levels": []}}, "DD-RSH-CAM": {"method": {"name": "DD-RSH-CAM supercell at one k-point, with the atoms relaxed from where r²SCAN+rVV10 left them after a search in PBEsol, and corrected for its size, with r²SCAN+rVV10's changes of energy in a larger supercell of 128 atoms at four k-points", "program": "Our DFT code, after the semilocal runs in VASP 6.6.1, with our own scripts for the search, the relaxations and the size correction", "known_error": "As it's run here, against 31 measured levels of 4d and 5d metals on a site (21 in Si or Ge), this method was 0.17 eV off on average, or 13% of the gap (32% at worst), and mostly too high, where guessing mid-gap is 25% off. Any that it didn't find in the gap (6) count as at its edge. That passed our mark. It gave no value for 2 more. The tests of the method as it's run here weren't blind: the calculation, and our rules for which values count, were refined after results on those cases had been seen, though nothing was fitted to them."}, "values": {"host_band_gap_eV": 1.01, "stable_charges": [0, -1], "transition_levels": [{"charges": "0/-1", "above_valence_band_eV": 0.75, "below_conduction_band_eV": 0.26}], "capture_of_a_carrier": {"check_of_the_relaxation_energy": {"method": "r²SCAN+rVV10 in VASP, on its own structures, corrected for each cell's size", "in_the_first_supercell_at_one_k_point_eV": 0.51, "in_128_atoms_with_four_k_points_eV": 0.57}, "charge_before": -1, "captures": "hole", "zero_phonon_line_eV": 0.75, "relaxation_energy_eV": 0.36, "mean_phonon_energy_meV": null, "huang_rhys_factor": null, "classical_barrier_to_nonradiative_capture_eV": null, "emission_peak_if_radiative_eV": 0.39, "emission_width_at_300_K_eV": null}}}}, "formation_energy_from_the_elements_in_mid_gap": {"about": "The guest comes from its element at 0 K, and any atom that it replaces returns to its own, so no compound limits their chemical potentials. The Fermi level is in the middle of HSE06's gap, and each method has its own lowest charge there. The elements have r²SCAN's structures and magnetic orders in each method, but for weak moments and moves worth under 0.05 eV, and any change that r²SCAN found in a larger supercell is added in each. Unless it's noted otherwise, the r²SCAN and rev-vdW-DF2 values are VASP's, shifted by our DFT code's difference from it on single points in r²SCAN. The HSE06 value comes from the same code and supercells as its levels, with no dispersion forces. The rev-vdW-DF2 value comes from single points in VASP on r²SCAN's structures and spins, at each charge within 0.5 eV of the lowest in r²SCAN. HSE06's and rev-vdW-DF2's formation energies haven't been checked against measurements. HSE06's value rests on elemental Nb, and a hybrid is poorly suited to a metal with partly filled d bands.", "r²SCAN+rVV10": {"program": "VASP, shifted towards our DFT code", "charge": 0, "energy_eV": 2.1}, "HSE06": {"program": "our DFT code", "charge": 0, "energy_eV": 2.14, "by_charge_with_fermi_level_at_valence_band_top_eV": {"0": 2.14}}, "rev-vdW-DF2": {"program": "VASP, shifted towards our DFT code", "charge": 0, "energy_eV": 2.49}, "agreement": {"on_the_sign": "they agree", "spread_eV": 0.39, "spread_as_percent_of_the_mean_size": 17}}, "explaining_quantities": {"about": "These are for the first supercell, and the charges that came out stable, except those whose energy is only an estimate. Each functional relaxes from the last one's structure, and stops once it's predicted to gain under 8 meV more (16 in r²SCAN, after its first step), so distances may be a few hundredths of an Å off its own minimum, or still the last one's. One k-point can split bonds that should be equal, by as much as 6% for a soft centre in a narrow gap, and so a splitting of that size doesn't show a real distortion. A guest's move off its site may be false too. Orbitals are Kohn–Sham ones at the supercell's one k-point, which misses the band edges, and count from that functional's own valence-band top with no correction for the cell's charge, so they aren't transition levels. The nearest atoms needn't all be bonded.", "host_band_edges_on_r²SCAN+rVV10's_structure_with_the_mean_potentials_aligned": {"r²SCAN+rVV10": {"valence_band_top_eV": 0.0, "conduction_band_bottom_eV": 0.5}, "HSE06": {"valence_band_top_eV": -0.2, "conduction_band_bottom_eV": 0.67}}, "host_static_permittivity_in_r²SCAN_principal_values": [16.3, 16.3, 16.3], "r²SCAN+rVV10": {"moments_and_shares": "within VASP's atomic spheres", "nearest_atoms_of_the_replaced_atom_Å": {"Sb": [2.64, 2.64, 2.64, 2.64]}, "by_charge": {"0": {"nearest_atoms_Å": {"Sb": [2.73, 2.73, 2.75, 2.75]}, "guest_off_its_site_Å": 0.13, "largest_move_of_a_host_atom_Å": 0.15, "the_cell's_moment_μB": 2, "moment_on_the_guest_μB": 1.37, "highest_filled_orbital": {"eV": -0.24, "percent_on_the_guest": 5}, "lowest_empty_orbital": {"eV": 0.88, "percent_on_the_guest": 40}}}}, "HSE06": {"moments_and_shares": "Hirshfeld's and Voronoi's, in our DFT code", "nearest_atoms_of_the_replaced_atom_Å": {"Sb": [2.64, 2.64, 2.64, 2.64]}, "by_charge": {"0": {"nearest_atoms_Å": {"Sb": [2.7, 2.7, 2.71, 2.72]}, "guest_off_its_site_Å": 0.12, "largest_move_of_a_host_atom_Å": 0.12, "the_cell's_moment_μB": 2, "moment_on_the_guest_μB": 1.64, "highest_filled_orbital": {"eV": -0.31, "percent_on_the_guest": 3}, "lowest_empty_orbital": {"eV": 1.21, "percent_on_the_guest": 34}}}}, "DD-RSH-CAM": {"moments_and_shares": "Hirshfeld's and Voronoi's, in our DFT code", "nearest_atoms_of_the_replaced_atom_Å": {"Sb": [2.64, 2.64, 2.64, 2.64]}, "by_charge": {"0": {"nearest_atoms_Å": {"Sb": [2.71, 2.71, 2.72, 2.73]}, "guest_off_its_site_Å": 0.14, "largest_move_of_a_host_atom_Å": 0.14, "the_cell's_moment_μB": 2, "moment_on_the_guest_μB": 1.67, "highest_filled_orbital": {"eV": -0.28, "percent_on_the_guest": 3}, "lowest_empty_orbital": {"eV": 1.21, "percent_on_the_guest": 34}}, "-1": {"nearest_atoms_Å": {"Ga": [2.83, 2.86, 2.86], "Sb": [2.88, 2.88, 2.9, 3.07, 3.08, 3.08]}, "guest_off_its_site_Å": 2.48, "largest_move_of_a_host_atom_Å": 0.59, "the_cell's_moment_μB": 3, "moment_on_the_guest_μB": 1.99, "highest_filled_orbital": {"eV": 0.03, "percent_on_the_guest": 16}, "lowest_empty_orbital": {"eV": 1.27, "percent_on_the_guest": 23}}}}}, "structure": {"host": {"relaxed_in": "r²SCAN+rVV10", "relaxed_by": "our DFT code", "cell": {"a": 6.105}, "sites": [["Ga", "4a", 0, 0, 0], ["Sb", "4c", 0.25, 0.25, 0.25]], "starting_structure": "a calculated one from the Materials Project"}, "defect_in_r²SCAN+rVV10": {"supercell_vectors_Å": [[9.157, 0.0, -9.157], [0.0, 9.157, -9.157], [9.157, 9.157, 0.0]], "the_16_nearest_atoms_from_the_guest_by_charge_Å": {"0": [["Sb", -1.61, -1.49, 1.63], ["Sb", 1.63, -1.49, -1.6], ["Sb", -1.53, 1.69, -1.53], ["Sb", 1.55, 1.67, 1.54], ["Ga", -3.08, -2.96, 0.0], ["Ga", 0.01, -2.96, -3.08], ["Ga", 0.02, -2.95, 3.1], ["Ga", 3.1, -2.95, 0.03], ["Ga", -3.06, 0.15, -3.05], ["Ga", 3.08, 0.15, 3.07], ["Ga", 3.09, 0.15, -3.07], ["Ga", -3.07, 0.15, 3.09], ["Ga", 0.02, 3.19, -3.05], ["Ga", -3.05, 3.19, 0.02], ["Ga", 0.01, 3.18, 3.06], ["Ga", 3.07, 3.18, 0.0]]}}}, "notes": {"on all the methods": ["Charges from +2 to −4 were calculated, in a supercell of 54 atoms whose images lie 12.9 Å apart. There, at one mean-value k-point, away from Γ, VASP relaxed 69 defect structures with PBEsol, and then, with r²SCAN+rVV10, the best at each charge that the defect held. A relaxation stops, often at its first step in the second functional, once it is predicted to gain under 4 meV more in the first or 8 meV in the second (16 after its first step), and that gain is counted. One that runs out of steps may have up to 50 meV left. The size correction (after Kumagai and Oba) uses a static permittivity of 16.3. Across a direct gap of only 0.53 eV that permittivity may be too large, and so the correction too small. Of the structures in PBEsol, 20 began from random distortions, at charges of +1, 0 and −1. Where PBEsol left other forms near the best there, the lowest few were relaxed in r²SCAN+rVV10 too. Last, nine in PBEsol began from the best structure of a nearby charge, which led to a lower state at a charge of −3. That stage, with its finds carried to nearby charges, lowered the first supercell's own state by 0.15 eV at −1, 0.47 eV at −2 and 0.06 eV at −3.", "Only the nearest neighbours are listed, so longer bonds may be left out.", "Every value leaves out spin–orbit coupling, which in r²SCAN+rVV10 narrows the host's gap by 0.22 eV (42%).", "The host was relaxed with its symmetry kept. On a coarser k-mesh that both codes took, VASP's gap with the supercell's PAW files differs from our DFT code's in HSE06 by +0.007 eV (+0.8%), and in DD-RSH-CAM by +0.060 eV (+5.9%). The conduction-band bottom is set by our DFT code's gap, so depths below it from VASP's cells would change by as much against VASP's own.", "DD-RSH-CAM's share of exact exchange comes from the electronic permittivity in r²SCAN, and wasn't made self-consistent. Fitted to the screening in the random-phase approximation on r²SCAN's bands, its inverse range is 1.16 Å⁻¹.", "The search can still miss a lower structure. In 91 settled defects of a random sample, twelve further random starting structures at each charge that they held lowered the least energy at some Fermi level by over 0.1 eV in 11, in r²SCAN's first supercell. The median of those falls was 0.4 eV (17% of the gap), and the largest 1.9 eV. Counting unstable charges too, 27 of 424 states fell by over 0.1 eV. This record's values include no such further random structures.", "At a charge of −1, −2 and −3, the search's last stage replaced its earlier state, for a gain of under 0.5 eV. That earlier state could still be the lower in a larger supercell or a hybrid.", "To scale any error here, 0.1 eV is 11% of this crystal's gap in HSE06. The tests and other runs of ours that the methods' notes cite mostly used earlier builds of the programs."], "on r²SCAN+rVV10": ["Aligned by the mean electrostatic potential, HSE06's valence-band top lies 0.20 eV below r²SCAN+rVV10's, and its conduction-band bottom 0.18 eV above r²SCAN+rVV10's, whose gap is 0.50 eV with the supercell's settings. Unless it is said below, a deep level stays put while those edges move, so its depth changes by that edge's shift.", "With r²SCAN+rVV10, VASP also relaxed the states that are stable or nearly so in a larger supercell, of 128 atoms whose images lie 17.3 Å apart, and corrected them likewise. That changed their energies by +0.03 eV at 0, +0.17 eV at −1 and +0.16 eV at −2. In that cell they and the perfect crystal were last relaxed with four k-points in place of one, which by itself changed their energies by up to 0.11 eV. One more state was run in that cell, but at a charge of +1, a carrier that was held in the first cell didn't stay localised there by our test, which can be too strict, so its energy is less sure. The results include those changes, while the structures are the first cell's. Any other charge takes the change of the nearest one that was repeated. Counting from the valence-band top, the first cell alone gave no level in the gap.", "The defect is neutral at every Fermi level, with no level in the gap. No positive state was found to be stable in the gap (though the crossing (+1/0) lies only 0.12 eV inside the valence band). No negative state was found to be stable in the gap (though the crossing (0/−1) lies only 0.14 eV inside the conduction band).", "At a charge of 0, with two unpaired electrons and 81% of the atoms' spin on one Nb, it has 4 Sb at 2.74 Å, where Ga had 4 Sb at 2.64 Å.", "Where Nb has a partly filled d or f shell, its levels are less sure, since r²SCAN misplaces such a shell.", "With the Fermi level at the valence-band top, the formation energy is 6.27 eV at a charge of −3. By these runs that charge is never stable, and in a larger cell the defect may not keep it.", "The chemical potentials rest on energies at 0 K in r²SCAN+rVV10, by our DFT code, of the elements, the host and any competing phases, each relaxed within its symmetry and searched for lower magnetic states in small cells. Those phases were picked from lists of known and predicted crystals by earlier calculations and learned potentials' estimates, so one may have been missed. Unmeasured cells that seem to be only the host with a little of the guest weren't counted."], "on HSE06": ["Our DFT code then relaxed the perfect cell and eight of the defect's structures in HSE06, on the same lattice but without dispersion forces. The perfect cell's atoms hardly moved. The valence-band top is the perfect cell's highest level, moved by HSE06's step from its k-point to the true top, and the gap of 0.9 eV is HSE06's by our DFT code.", "At each structure's end our DFT code searched for a lower electronic state, with the net spin free. The atoms were held in that search, so it can miss a state that is lower only once they have moved. For the states that count it found none more than 0.03 eV lower.", "With r²SCAN+rVV10, VASP also relaxed the states that are stable or nearly so in a larger supercell, of 128 atoms whose images lie 17.3 Å apart, and corrected them likewise. That changed their energies by +0.03 eV at 0, +0.17 eV at −1 and +0.16 eV at −2. In that cell they and the perfect crystal were last relaxed with four k-points in place of one, which by itself changed their energies by up to 0.11 eV. One more state was run in that cell, but at a charge of +1, a carrier that was held in the first cell didn't stay localised there by our test, which can be too strict, so its energy is less sure. HSE06 wasn't run in that cell, and its energies at those charges are given the same changes. Any other charge takes the change of the nearest one that was repeated.", "The defect is neutral at every Fermi level, with no level found in the gap. No positive state was found to be stable in the gap (though the crossing (+1/0) lies only 0.21 eV inside the valence band). No negative state was found to be stable in the gap (though the crossing (0/−1) lies only 0.12 eV inside the conduction band).", "Counting from the valence-band top, the study from r²SCAN+rVV10's energies, in the same gap, has no level in the gap.", "At a charge of 0, with two unpaired electrons and 81% of the atoms' spin on one Nb, it has 4 Sb at 2.71 Å, where Ga had 4 Sb at 2.64 Å.", "The defect's own relaxation in HSE06 gained 0.01 eV at +2, 0.01 eV at +1, 0.01 eV at 0, 0.01 eV at −1, 0.01 eV at −2, 0.02 eV at −3 and 0.01 eV at −4.", "Where Nb has a partly filled d or f shell, its levels are less sure, since its starting structures and spins come from semilocal functionals, and a hybrid too can misplace such a shell."], "on DD-RSH-CAM": ["Our DFT code then relaxed the perfect cell and eight of the defect's structures in DD-RSH-CAM, on the same lattice but without dispersion forces. The perfect cell's atoms hardly moved. The valence-band top is the perfect cell's highest level, moved by DD-RSH-CAM's step from its k-point to the true top, and the gap of 1.0 eV is DD-RSH-CAM's by our DFT code. DD-RSH-CAM's share of exact exchange falls from 100% at short range to 7% at long range, which is the inverse of the crystal's electronic permittivity, and is half way between at 0.4 Å.", "At each structure's end our DFT code searched for a lower electronic state, with the net spin free. The atoms were held in that search, so it can miss a state that is lower only once they have moved. For the states that count it found none more than 0.03 eV lower.", "With r²SCAN+rVV10, VASP also relaxed the states that are stable or nearly so in a larger supercell, of 128 atoms whose images lie 17.3 Å apart, and corrected them likewise. That changed their energies by +0.03 eV at 0, +0.17 eV at −1 and +0.16 eV at −2. In that cell they and the perfect crystal were last relaxed with four k-points in place of one, which by itself changed their energies by up to 0.11 eV. One more state was run in that cell, but at a charge of +1, a carrier that was held in the first cell didn't stay localised there by our test, which can be too strict, so its energy is less sure. DD-RSH-CAM wasn't run in that cell, and its energies at those charges are given the same changes. Any other charge takes the change of the nearest one that was repeated.", "As the Fermi level rises through the gap, the defect's charge goes from 0 to −1. (0/−1) lies 0.75 eV above the valence-band top and 0.26 eV below the conduction-band bottom. No positive state was found to be stable in the gap (though the crossing (+1/0) lies only 0.23 eV inside the valence band).", "Counting from the valence-band top, the study from r²SCAN+rVV10's energies, in HSE06's gap of 0.9 eV, has no level in the gap.", "At a charge of 0, with two unpaired electrons and 83% of the atoms' spin on one Nb, it has 4 Sb at 2.72 Å, where Ga had 4 Sb at 2.64 Å. At a charge of −1, with three unpaired electrons and 66% of the atoms' spin on one Nb, it has 3 Ga at 2.83 to 2.86 Å and 6 Sb at 2.88 to 3.08 Å, where Ga had 4 Sb at 2.64 Å (of which 1 Sb is now 4.54 Å away), and lies 2.5 Å off the site.", "At a charge of −4 it can rearrange, but the best such structure that was found misses being stable by 0.55 eV where it comes nearest: it has 3 Ga at 2.61 Å and 4 Sb at 2.65 to 2.89 Å, where Ga had 4 Sb at 2.64 Å, and lies 1.1 Å off the site, and 3 Ga atoms have moved 1.3 Å towards the defect's site, and two Sb have formed a bond of 3.30 Å.", "The defect's own relaxation in DD-RSH-CAM gained 0.02 eV at +2, 0.02 eV at +1, 0.01 eV at 0, 0.03 eV at −1, 0.03 eV at −2, 0.03 eV at −3 and 0.03 eV at −4.", "At a charge of −1 the defect can capture a hole from the valence-band top, which frees 0.75 eV. The atoms then rearrange, by 25.2 amu^½ Å in mass-weighted distance, and give 0.36 eV to phonons, so the emission peaks at 0.39 eV. An atom moves by 1.5 Å or more, even to the nearest copy of the final structure. Any error in DD-RSH-CAM's gap passes into these energies. With the atoms held, the captured hole's level lies near its band as the supercell's own run has that, which needn't be at the edge from which these energies count. So it may be mixed with that band's states, which would weaken the forces, and the phonons' energy, the Huang–Rhys factor and any emission's width aren't settled. One pair of parabolas doesn't describe so long a move, so the phonons' energy, the Huang–Rhys factor and the barrier can't be trusted. This isn't the light of a transition within Nb's own d or f shells, which wasn't calculated. This hybrid's light, as it's calculated here, wasn't checked against measurement.", "Where Nb has a partly filled d or f shell, its levels are less sure, since its starting structures and spins come from semilocal functionals, and a hybrid too can misplace such a shell.", "At a charge of −1 it has moved so far that it is really an interstitial beside a vacancy."]}, "run_times": ["HSE06 single point, with a search for lower states, in our DFT code (54 atoms): 175 s on 8 vCPUs (AMD EPYC).", "HSE06 relaxation, with a search for lower states, in our DFT code, 9 runs (54 atoms): 77 to 1,332 s each on 8 vCPUs (AMD EPYC, Intel Xeon).", "HSE06 band edges of the host in our DFT code (2 atoms): 7 s on 16 vCPUs (AMD EPYC).", "DD-RSH-CAM single point, with a search for lower states, in our DFT code, 2 runs (54 atoms): 216 to 1,948 s each on 8 vCPUs (AMD EPYC, Intel Xeon).", "DD-RSH-CAM relaxation, with a search for lower states, in our DFT code, 9 runs (54 atoms): 134 to 3,352 s each on 8 vCPUs (AMD EPYC, Intel Xeon).", "DD-RSH-CAM band edges of the host in our DFT code (2 atoms): 6 s on 16 vCPUs (AMD EPYC).", "HSE06 single point of a reference in our DFT code, 2 runs (1 to 4 atoms): 20 to 23 s each on 8 vCPUs (AMD EPYC).", "r²SCAN+rVV10 single point, with a search for lower states, in our DFT code, 2 runs (54 atoms): 44 to 135 s each on 8 vCPUs (AMD EPYC, Intel Xeon).", "r²SCAN+rVV10 single point of a reference in our DFT code, 2 runs (1 to 4 atoms): 4 to 6 s each on 8 vCPUs (AMD EPYC)."]}